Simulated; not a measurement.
{"material": "amorphous In₅₁Sn₄₉ oxide", "family": "amorphous oxide semiconductors", "design": {"base": "Sn", "second": "In", "second_percent": 51, "third": null, "third_percent": 0, "fourth": null, "fourth_percent": 0}, "nominal_atomic_percent": {"In": 18.58, "O": 63.57, "Sn": 17.85}, "method": "One cell of this glass, which learned potentials quenched from the melt and DFT then relaxed. One cell's values scatter about the glass's. Springs kept the hot anions from pairing. So fast a quench leaves more disorder than a real glass has, and the composition may really crystallise or unmix. VASP then calculated the cells in r²SCAN+rVV10 at one k-point, without spin. A cell counts as relaxed if no force is over 0.15 eV/Å. A learned potential proposes how the ions follow a strain or a field, and directions in which it slides are pinned. That can leave one cell's modulus a fifth too high. The moduli are Voigt's averages, an upper bound. Neighbours are counted within 1.32 times the cation's usual distance to its three nearest anions, and their means are over the cations. The mean bond length averages each kind of bond's median. The formation energy is from the elements' crystals and molecules, whose runs had their own cutoff and k-meshes, with no correction. The electrons' responses are plain r²SCAN's. ε∞ is from our DFT code, by perturbation theory on a 3×3×3 mesh, with the cells as VASP had relaxed them. The ions' part of κ is VASP's, with Born charges from a finite field at one k-point. The spectrum is VASP's, of independent electrons on a 3×3×3 mesh, with the empty bands raised by HSE06's shift. Tauc's line is fitted where α is 30,000 to 200,000 per cm, and no gap is given where it ends well below the cells' lowest transitions. The index is at 633 nm, from our DFT code's ε∞, with that spectrum's dispersion.", "check_against_measurements": {"summary": "Against measurements on dense films and bulk glasses of oxides and oxynitrides, this method's mean error, and its root-mean-square error in a change, were: density 1% low and 5% (45 cases); Young's modulus 18% low and 21% (29 cases); index 1% high and 3% (34 cases); dielectric constant κ 3% low and 37% (76 cases); Tauc gap 13% low and 23% (31 cases, and 1 with no value). Over amorphous materials of all sorts, they were 1% high and 2% for 50 bond lengths, and 1% high and 13% for 53 coordination numbers. No formation energy or thermal conductivity was compared. Those cases had ε∞ from VASP's finite field at one k-point, so the index and κ with our DFT code's ε∞ haven't been compared with measurements.", "properties": {"density": {"bar": "met", "least_change_taken_as_resolved": "12%"}, "Young's modulus": {"bar": "missed, with an error in a change of 21% (23% among films), against a bar of 11% and 64% for predicting no change", "least_change_taken_as_resolved": "26%"}, "refractive index": {"bar": "missed, with an error in a change of 4.1% among films, against a bar of 3.5% and 19% for predicting no change", "least_change_taken_as_resolved": "7%"}, "dielectric constant κ": {"bar": "missed, with an error in a change of 37% (45% among films), against a bar of 15% and 90% for predicting no change", "least_change_taken_as_resolved": "57%"}, "mean bond length": {"bar": "missed, with an error in a change of 2.7% among films, against a bar of 2% and 22% for predicting no change", "least_change_taken_as_resolved": "4%"}, "mean coordination number": {"bar": "missed, with an error in a change of 13% (15% among films), against a bar of 10% and 69% for predicting no change", "least_change_taken_as_resolved": "17%"}}}, "atoms_in_the_cell": {"In": 18, "O": 61, "Sn": 17}, "density_g_per_cm3": 6.804, "youngs_modulus_gpa": 123.345, "mean_coordination": 5.714, "mean_bond_length_angstrom": 2.11, "formation_energy_ev_per_atom": -1.765, "static_dielectric_constant": 16.656, "refractive_index": 2.205, "bulk_modulus_gpa": 125.602, "shear_modulus_gpa": 46.15, "electronic_dielectric_constant": 4.529, "hse06_gap_between_levels_at_gamma_ev": 1.866, "failures": [], "structure_from_the_learned_potential": {"cubic_cell_side_angstrom": 10.737, "positions_angstrom": {"In": [[2.98, 5.163, 0.271], [4.455, 4.62, 3.548], [6.269, 10.05, 0.142], [10.114, 6.168, 6.385], [7.58, 5.036, 8.773], [5.336, 7.206, 9.644], [0.915, 10.43, 8.496], [8.079, 1.873, 9.079], [10.508, 2.774, 6.776], [5.598, 10.381, 7.866], [9.079, 4.014, 1.216], [4.455, 7.871, 2.418], [6.063, 4.316, 0.908], [2.644, 4.838, 7.731], [10.59, 6.892, 9.799], [8.109, 0.575, 5.656], [8.216, 8.599, 7.73], [8.182, 4.582, 4.393]], "O": [[10.465, 10.538, 1.866], [4.452, 0.917, 3.775], [2.037, 3.901, 9.554], [1.38, 8.727, 6.507], [5.49, 0.619, 1.529], [10.0, 2.896, 8.844], [4.302, 6.566, 4.305], [1.558, 3.724, 6.401], [7.928, 8.731, 0.539], [4.546, 3.867, 10.383], [0.992, 6.402, 8.032], [3.376, 6.672, 6.582], [0.882, 6.25, 4.876], [4.223, 3.418, 7.748], [9.169, 9.132, 5.863], [10.444, 0.637, 7.006], [9.217, 4.282, 6.238], [2.909, 9.676, 1.783], [0.997, 9.047, 4.066], [2.78, 1.804, 0.397], [0.017, 2.782, 1.152], [9.246, 7.855, 2.859], [8.346, 6.567, 5.194], [6.735, 6.089, 10.612], [1.806, 1.446, 3.013], [9.862, 8.995, 8.982], [7.113, 2.381, 4.935], [2.34, 4.245, 3.263], [9.245, 5.938, 0.316], [3.776, 8.953, 4.338], [8.396, 2.201, 2.498], [3.989, 3.25, 5.075], [3.411, 6.445, 9.267], [4.441, 5.746, 1.682], [2.068, 9.058, 9.431], [1.086, 5.644, 0.838], [0.1, 8.349, 0.552], [8.008, 0.484, 10.579], [2.058, 0.729, 5.596], [7.467, 5.107, 2.355], [5.501, 3.115, 2.528], [8.945, 6.557, 8.182], [9.901, 4.724, 3.051], [7.097, 10.401, 4.061], [9.712, 0.386, 4.328], [2.136, 7.257, 2.736], [6.469, 8.853, 8.93], [6.552, 8.389, 5.988], [6.541, 7.728, 2.909], [0.082, 2.668, 4.54], [3.915, 9.406, 7.122], [5.186, 1.003, 6.371], [5.969, 6.152, 7.86], [10.727, 0.561, 10.094], [7.06, 3.193, 7.759], [6.101, 4.821, 5.29], [2.082, 1.482, 8.623], [7.691, 3.554, 10.401], [5.263, 0.881, 9.476], [7.68, 0.217, 7.623], [4.941, 8.482, 0.487]], "Sn": [[7.926, 8.388, 4.301], [5.618, 3.032, 6.318], [0.9, 5.574, 2.855], [1.076, 9.005, 2.102], [2.085, 2.712, 4.667], [10.379, 1.599, 2.834], [3.846, 10.61, 5.39], [5.527, 6.668, 5.983], [6.502, 1.434, 3.115], [2.368, 7.599, 4.842], [0.299, 10.199, 5.48], [3.465, 0.825, 1.99], [0.849, 2.353, 10.106], [7.949, 6.987, 1.525], [2.58, 7.912, 7.994], [9.515, 9.895, 0.131], [3.824, 2.274, 9.403]]}}, "structure_relaxed_by_dft": {"cubic_cell_side_angstrom": 10.729, "positions_angstrom": {"In": [[2.972, 5.157, 0.274], [4.449, 4.615, 3.534], [6.262, 10.036, 0.128], [10.106, 6.188, 6.381], [7.586, 5.03, 8.757], [5.331, 7.192, 9.636], [0.909, 10.429, 8.488], [8.079, 1.867, 9.073], [10.504, 2.787, 6.777], [5.612, 10.356, 7.836], [9.07, 4.008, 1.216], [4.45, 7.864, 2.409], [6.058, 4.312, 0.896], [2.641, 4.838, 7.731], [10.59, 6.873, 9.8], [8.113, 0.598, 5.651], [8.218, 8.594, 7.736], [8.166, 4.576, 4.397]], "O": [[10.456, 10.533, 1.864], [4.445, 0.919, 3.775], [1.998, 3.925, 9.547], [1.367, 8.711, 6.512], [5.486, 0.602, 1.527], [9.994, 2.904, 8.845], [4.295, 6.555, 4.295], [1.563, 3.727, 6.393], [7.925, 8.722, 0.538], [4.528, 3.841, 10.386], [0.99, 6.406, 8.026], [3.377, 6.672, 6.577], [0.876, 6.25, 4.868], [4.221, 3.412, 7.748], [9.182, 9.106, 5.865], [10.417, 0.652, 7.003], [9.212, 4.296, 6.246], [2.894, 9.67, 1.779], [1.019, 9.05, 4.069], [2.776, 1.799, 0.393], [0.021, 2.782, 1.157], [9.26, 7.85, 2.858], [8.337, 6.564, 5.184], [6.733, 6.076, 10.59], [1.807, 1.449, 3.015], [9.861, 9.002, 8.972], [7.109, 2.388, 4.927], [2.326, 4.246, 3.257], [9.244, 5.928, 0.324], [3.788, 8.94, 4.342], [8.387, 2.191, 2.49], [3.988, 3.249, 5.067], [3.403, 6.438, 9.262], [4.441, 5.742, 1.67], [2.073, 9.061, 9.436], [1.077, 5.648, 0.835], [0.099, 8.338, 0.547], [7.999, 0.478, 10.567], [2.045, 0.725, 5.599], [7.452, 5.103, 2.355], [5.494, 3.106, 2.518], [8.944, 6.557, 8.182], [9.884, 4.718, 3.059], [7.104, 10.395, 4.055], [9.708, 0.375, 4.322], [2.138, 7.249, 2.727], [6.466, 8.838, 8.928], [6.542, 8.396, 5.988], [6.54, 7.729, 2.908], [0.074, 2.667, 4.543], [3.906, 9.397, 7.122], [5.181, 1.004, 6.363], [5.968, 6.146, 7.85], [10.722, 0.569, 10.091], [7.053, 3.186, 7.756], [6.098, 4.823, 5.295], [2.084, 1.483, 8.606], [7.687, 3.54, 10.39], [5.262, 0.86, 9.456], [7.682, 0.212, 7.613], [4.935, 8.471, 0.486]], "Sn": [[7.926, 8.389, 4.297], [5.612, 3.031, 6.315], [0.884, 5.576, 2.851], [1.062, 8.991, 2.106], [2.083, 2.713, 4.666], [10.373, 1.598, 2.836], [3.833, 10.604, 5.386], [5.523, 6.668, 5.974], [6.5, 1.431, 3.103], [2.372, 7.589, 4.839], [0.291, 10.18, 5.491], [3.462, 0.823, 1.988], [0.854, 2.358, 10.103], [7.948, 6.981, 1.525], [2.575, 7.911, 7.995], [9.511, 9.89, 0.128], [3.829, 2.251, 9.391]]}}, "run_times": ["melt and quench on the learned potential PET-MAD-S 1.6, 3 runs (96 to 99 atoms): 2,203 to 3,297 s each on 16 vCPUs (AMD EPYC, Intel Xeon).", "melt and quench on the learned potential PET-MAD-S 1.6, 2 runs (96 atoms): 10,281 to 11,883 s each on 4 vCPUs (AMD EPYC).", "r²SCAN response to a field in our DFT code, 4 runs (96 to 99 atoms): 30 to 33 s each on one H100."]}